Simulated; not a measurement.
{"formula": "La6InGa5", "space_group": "Immm", "property": "relaxed structure and formation energy", "method": {"name": "r²SCAN", "program": "dft", "known_error": "On alloys and other crystals with few anions or none in our tests, it missed measured formation enthalpies by 0.05 eV per atom and volumes by 1.5% on average. Its competing phases and elements may have used any of our builds. Put on one zero, their energies agreed within 0.13 meV per atom in nine of ten, but about one magnetic run in fifty ended in another state."}, "notes": ["A learned potential took the relaxation's first steps, and DFT finished it. No distortion of lower symmetry was looked for, except any that an order of spins or orbitals brings, so the crystal may be unstable against one.", "The hull is built from a list of measured and predicted phases of these elements, in the same method. Most of those were relaxed by a learned potential and then loosely by DFT, which in a few left the potential's cell as it was.", "The states at the Fermi level are averaged over about 0.1 eV.", "A label such as La1 counts that element's sites, in the structure's order.", "The formation energy is relative to double hcp La, tetragonal In and α-Ga.", "Our list of phases has no other structure of this formula, so none was compared."], "values": {"formation_energy_eV_per_atom": -0.617, "energy_above_hull_meV_per_atom": 68, "cohesive_energy_eV_per_atom": 3.97, "band_gap_eV": 0.0, "states_at_fermi_level_per_eV_per_atom": 0.43, "unenhanced_sommerfeld_coefficient_mJ_per_K2_per_mol_of_atoms": 1.02, "density_g_per_cm3": 6.51, "volume_Å3_per_atom": 27.55, "magnetic_order": "none", "dimensions_of_bonding": 3, "is_polar": false, "nearest_neighbours_Å": {"La–Ga": 3.25, "La–In": 3.34}, "neighbours": {"La1": "6 Ga (2 at 3.25, 2 at 3.26 and 2 at 3.27 Å), 2 In at 3.34 Å and 6 La (1 at 3.64, 4 at 3.86 and 1 at 3.95 Å)", "La2": "7 Ga at 3.25 to 3.33 Å, 1 In at 3.37 Å and 6 La (3 at 3.72, 2 at 3.86 and 1 at 3.87 Å)", "In": "8 La (4 at 3.34 and 4 at 3.37 Å)", "Ga1": "8 La (4 at 3.25 and 4 at 3.33 Å)", "Ga2": "8 La (2 at 3.26, 2 at 3.30 and 4 at 3.32 Å)", "Ga3": "8 La (2 at 3.25 and 6 at 3.27 Å) [cube]"}, "shortest_distances_of_other_pairs_Å": {"In–Ga": 3.74, "Ga–Ga": 3.8}, "lowest_mixture_of_other_formulas": [{"formula": "LaGa", "space_group": "Cmcm", "share_of_atoms": 0.833, "formation_energy_eV_per_atom": -0.69, "structure_is_from": "the Materials Project"}, {"formula": "LaIn", "space_group": "I4/mmm", "share_of_atoms": 0.167, "formation_energy_eV_per_atom": -0.66, "structure_is_from": "our own calculations"}], "energy_above_that_mixture_meV_per_atom": 68}, "structure": {"cell": {"a": 5.387, "b": 7.594, "c": 16.162}, "sites": [["La", "4g", 0, 0.2603, 0], ["La", "8l", 0, 0.2451, 0.3293], ["In", "2b", 0, 0.5, 0.5], ["Ga", "2c", 0.5, 0.5, 0], ["Ga", "4i", 0, 0, 0.1606], ["Ga", "4j", 0.5, 0, 0.3322]], "relaxed_in": "r²SCAN", "before_relaxation": {"source": "a calculated one from the Alexandria database", "space_group": "Immm", "cell": {"a": 5.382, "b": 7.601, "c": 16.159}, "sites": [["La", "4g", 0, 0.2604, 0], ["La", "8l", 0, 0.2451, 0.3295], ["In", "2b", 0, 0.5, 0.5], ["Ga", "2c", 0.5, 0.5, 0], ["Ga", "4i", 0, 0, 0.1608], ["Ga", "4j", 0.5, 0, 0.3322]]}}, "notes_on_the_results": {"notes": ["No lower state came from starting with parallel spins."]}, "run_times": {"relaxation_and_ground_state": ["The learned potential PET-MAD, first guess at the structure, which DFT may not use (12 atoms): 16 s on 4 vCPUs (AMD EPYC).", "r²SCAN single point, 3 runs (12 atoms): from 17 s (24 k-points, spin-polarised) to 34 s (243 k-points) on 4 vCPUs (AMD EPYC), summing to 68 s.", "r²SCAN single point, 2 runs (12 atoms, 120 k-points, spin-polarised, light settings): 10 to 11 s each on 16 vCPUs (AMD EPYC).", "r²SCAN relaxation (12 atoms, 135 k-points, 6 steps): 17 s on 16 vCPUs (AMD EPYC).", "r²SCAN single point with band energies (12 atoms, 144 k-points, bands at 110 k-points): 19 s on 16 vCPUs (AMD EPYC).", "Together these used 21 vCPU-minutes."]}}